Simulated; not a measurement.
{"series": "X–H → bare X + H in a nearby bond, in a cell of charge +1 (X is the site's own atom), at the dangling bond that H107 leaves in a stack of SiO₂ on relaxed Si₀.₇₅Ge₀.₂₅(001), and in stacks of the same bonding, by the channel's share of Ge", "what_changes": "the channel's share of Ge", "about": "These values are gathered from the members' own records, and the series may have further members that aren't given here. A pair of members is compared in the methods that have both. The methods disagree on it if two put it in opposite orders, each by more than any stated margin, and it's otherwise too close to tell if one is within that margin. Signs are counted likewise. A percentage is null where the mean size is within the margin. Agreement between methods doesn't show that they're right.", "quantities": [{"quantity": "the reverse barrier, in eV", "methods_and_checks": [{"for": ["50%: a dangling bond on Ge, backed by two Si and one Ge, with Si₀.₅Ge₀.₅"], "about": "Plane-wave PAW DFT, with waves that fade out about a cutoff of 510 eV and end at 561, the one k-point (¼, ¼, ¼) and 0.01 eV of Gaussian smearing. A learned potential proposed each route, and r²SCAN and HSE06 each relaxed its ends and its elastic band, unless a member's note says otherwise. The other hybrids are single points on HSE06's path, and the other functionals on r²SCAN's. Each member has its own lowest route, so the partner atoms can differ, as well as what the series changes. A route has a start and an end. Each is this route's own local minimum, with the reactants or the products side by side, and their lowest form can lie well under it. Against 10 measured activation energies of H₂'s reaction with dangling bonds and of the H's loss, with zero-point terms, HSE06 was 0.35 eV off on average (16% of their size). That missed our marks, but beat predicting no change between like cases. The others' mean misses were: HISS 0.36 eV (17%), r²SCAN 0.39 eV (18%). At the Si and Ge of a channel, its barriers counted from H₂ in the gas were on average 0.33 eV too low (21%), and its energies to free an H atom 0.48 eV too high (18%). Some of the measured barriers count from H₂ dissolved in the oxide, which could move that first error by 0.1 eV (6%) either way. Those are all in Si, SiGe, SiC or SiO₂, and no other material's, passivant's or step's energy was checked. For SiO₂ on relaxed Si₀.₅Ge₀.₅(001), the HSE06 barrier for electrons from Si₀.₅Ge₀.₅ into amorphous SiO₂, as a mean over its interfaces, is 0.82 eV (27%) under one laboratory's measurement. "}, {"for": ["75%: a dangling bond on Ge, backed by two Si and one Ge, with Si₀.₂₅Ge₀.₇₅"], "about": "Plane-wave PAW DFT, with waves that fade out about a cutoff of 510 eV and end at 561, the one k-point (¼, ¼, ¼) and 0.01 eV of Gaussian smearing. A learned potential proposed each route, and r²SCAN and HSE06 each relaxed its ends and its elastic band, unless a member's note says otherwise. The other hybrids are single points on HSE06's path, and the other functionals on r²SCAN's. Each member has its own lowest route, so the partner atoms can differ, as well as what the series changes. A route has a start and an end. Each is this route's own local minimum, with the reactants or the products side by side, and their lowest form can lie well under it. Against 10 measured activation energies of H₂'s reaction with dangling bonds and of the H's loss, with zero-point terms, HSE06 was 0.35 eV off on average (16% of their size). That missed our marks, but beat predicting no change between like cases. The others' mean misses were: HISS 0.36 eV (17%), r²SCAN 0.39 eV (18%). At the Si and Ge of a channel, its barriers counted from H₂ in the gas were on average 0.33 eV too low (21%), and its energies to free an H atom 0.48 eV too high (18%). Some of the measured barriers count from H₂ dissolved in the oxide, which could move that first error by 0.1 eV (6%) either way. Those are all in Si, SiGe, SiC or SiO₂, and no other material's, passivant's or step's energy was checked. For SiO₂ on relaxed Si₀.₂₅Ge₀.₇₅(001), the HSE06 barrier for electrons from Si₀.₂₅Ge₀.₇₅ into amorphous SiO₂, as a mean over its interfaces, is 0.81 eV (26%) under one laboratory's measurement. On SiO₂ on relaxed Si₀.₂₅Ge₀.₇₅(001): The alloy's order has two planes of pure Ge and two of half Ge in turn, which a trend with depth will follow."}], "members": [{"member": "50%: a dangling bond on Ge, backed by two Si and one Ge, with Si₀.₅Ge₀.₅", "HSE06": 0.5, "HISS": 0.64, "r²SCAN": 0.47}, {"member": "75%: a dangling bond on Ge, backed by two Si and one Ge, with Si₀.₂₅Ge₀.₇₅", "HSE06": 0.55, "HISS": 0.71, "r²SCAN": 0.53}], "agreement": {"margin": 0.05, "all methods": {"on_each_member's_sign": {"agree": 2, "disagree": 0}, "on_each_pair's_order": {"agree": 0, "disagree": 0, "too_close_to_tell": 1}}, "HISS against HSE06": {"on_each_member's_sign": {"agree": 2, "disagree": 0}, "on_each_pair's_order": {"agree": 0, "disagree": 0, "too_close_to_tell": 1}, "mean_difference": 0.15, "mean_absolute_difference_as_percent_of_the_mean_size": 28.6, "mean_absolute_difference_in_changes_between_members_as_percent_of_their_mean_size": 40.0}, "r²SCAN against HSE06": {"on_each_member's_sign": {"agree": 2, "disagree": 0}, "on_each_pair's_order": {"agree": 0, "disagree": 0, "too_close_to_tell": 1}, "mean_difference": -0.025, "mean_absolute_difference_as_percent_of_the_mean_size": 4.8, "mean_absolute_difference_in_changes_between_members_as_percent_of_their_mean_size": 20.0}}}, {"quantity": "the top's height over the separated reactants, with the site neutral, any molecule in the gas and any carrier at the band edge of the material that each member names, in eV", "methods_and_checks": [{"for": ["50%: a dangling bond on Ge, backed by two Si and one Ge, with Si₀.₅Ge₀.₅"], "about": "Plane-wave PAW DFT, with waves that fade out about a cutoff of 510 eV and end at 561, the one k-point (¼, ¼, ¼) and 0.01 eV of Gaussian smearing. A learned potential proposed each route, and r²SCAN and HSE06 each relaxed its ends and its elastic band, unless a member's note says otherwise. The other hybrids are single points on HSE06's path, and the other functionals on r²SCAN's. Each member has its own lowest route, so the partner atoms can differ, as well as what the series changes. A route has a start and an end. Each is this route's own local minimum, with the reactants or the products side by side, and their lowest form can lie well under it. Against 10 measured activation energies of H₂'s reaction with dangling bonds and of the H's loss, with zero-point terms, HSE06 was 0.35 eV off on average (16% of their size). That missed our marks, but beat predicting no change between like cases. The others' mean misses were: HISS 0.36 eV (17%), r²SCAN 0.39 eV (18%). At the Si and Ge of a channel, its barriers counted from H₂ in the gas were on average 0.33 eV too low (21%), and its energies to free an H atom 0.48 eV too high (18%). Some of the measured barriers count from H₂ dissolved in the oxide, which could move that first error by 0.1 eV (6%) either way. Those are all in Si, SiGe, SiC or SiO₂, and no other material's, passivant's or step's energy was checked. For SiO₂ on relaxed Si₀.₅Ge₀.₅(001), the HSE06 barrier for electrons from Si₀.₅Ge₀.₅ into amorphous SiO₂, as a mean over its interfaces, is 0.82 eV (27%) under one laboratory's measurement. "}, {"for": ["75%: a dangling bond on Ge, backed by two Si and one Ge, with Si₀.₂₅Ge₀.₇₅"], "about": "Plane-wave PAW DFT, with waves that fade out about a cutoff of 510 eV and end at 561, the one k-point (¼, ¼, ¼) and 0.01 eV of Gaussian smearing. A learned potential proposed each route, and r²SCAN and HSE06 each relaxed its ends and its elastic band, unless a member's note says otherwise. The other hybrids are single points on HSE06's path, and the other functionals on r²SCAN's. Each member has its own lowest route, so the partner atoms can differ, as well as what the series changes. A route has a start and an end. Each is this route's own local minimum, with the reactants or the products side by side, and their lowest form can lie well under it. Against 10 measured activation energies of H₂'s reaction with dangling bonds and of the H's loss, with zero-point terms, HSE06 was 0.35 eV off on average (16% of their size). That missed our marks, but beat predicting no change between like cases. The others' mean misses were: HISS 0.36 eV (17%), r²SCAN 0.39 eV (18%). At the Si and Ge of a channel, its barriers counted from H₂ in the gas were on average 0.33 eV too low (21%), and its energies to free an H atom 0.48 eV too high (18%). Some of the measured barriers count from H₂ dissolved in the oxide, which could move that first error by 0.1 eV (6%) either way. Those are all in Si, SiGe, SiC or SiO₂, and no other material's, passivant's or step's energy was checked. For SiO₂ on relaxed Si₀.₂₅Ge₀.₇₅(001), the HSE06 barrier for electrons from Si₀.₂₅Ge₀.₇₅ into amorphous SiO₂, as a mean over its interfaces, is 0.81 eV (26%) under one laboratory's measurement. On SiO₂ on relaxed Si₀.₂₅Ge₀.₇₅(001): The alloy's order has two planes of pure Ge and two of half Ge in turn, which a trend with depth will follow."}], "members": [{"member": "50%: a dangling bond on Ge, backed by two Si and one Ge, with Si₀.₅Ge₀.₅", "HSE06": 2.18, "HISS": 2.25, "r²SCAN": 2.31}, {"member": "75%: a dangling bond on Ge, backed by two Si and one Ge, with Si₀.₂₅Ge₀.₇₅", "HSE06": 2.25, "HISS": 2.33, "r²SCAN": 2.36}], "agreement": {"margin": 0.05, "all methods": {"on_each_member's_sign": {"agree": 2, "disagree": 0}, "on_each_pair's_order": {"agree": 0, "disagree": 0, "too_close_to_tell": 1}}, "HISS against HSE06": {"on_each_member's_sign": {"agree": 2, "disagree": 0}, "on_each_pair's_order": {"agree": 1, "disagree": 0}, "mean_difference": 0.075, "mean_absolute_difference_as_percent_of_the_mean_size": 3.4, "mean_absolute_difference_in_changes_between_members_as_percent_of_their_mean_size": 14.3}, "r²SCAN against HSE06": {"on_each_member's_sign": {"agree": 2, "disagree": 0}, "on_each_pair's_order": {"agree": 0, "disagree": 0, "too_close_to_tell": 1}, "mean_difference": 0.12, "mean_absolute_difference_as_percent_of_the_mean_size": 5.4, "mean_absolute_difference_in_changes_between_members_as_percent_of_their_mean_size": 28.6}}}]}